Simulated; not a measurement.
{"formula": "Ca4AuZn2", "space_group": "I4/mmm", "property": "Mössbauer parameters", "of": {"nucleus": "197Au"}, "method": {"name": "r²SCAN", "program": "dft", "known_error": "Those of linear gold(I) were 11 to 38% too small, and those of square-planar gold(III) up to 1.9 mm/s off, most of all where the measured one is near zero. These runs use the DFT code's usual PAW data, as the ground state did."}, "notes": ["The hyperfine field rests on the calculated magnetic order, leaves out its orbital and dipolar parts, which can be as large, and isn't given as a value. It has hardly been tested at this nucleus, and may be several times off.", "Spin–orbit coupling is left out, which can move the gradients at and beside Au. In our tests it moved some heavy elements' by next to nothing, and Bi's in Bi₂Se₃ by over half.", "The gradients are those of the magnetic state, whose order, uneven filling of the orbitals or slight distortion can give a site a gradient or an asymmetry that the structure's symmetry forbids.", "The line was fitted to shifts from −1.47 to +2.45 mm/s, so one outside that range may be further off."], "caution": "The crystal's structure or ground state is in some doubt; see the notes after the results.", "values": {"sites": {"Au": {"isomer_shift_mm_per_s": null, "quadrupole_splitting_mm_per_s": 1.75, "Vzz_1e21_V_per_m2": 16.5, "asymmetry": 0, "Vzz_axis": "along c", "contact_hyperfine_field_T": null}}}, "structure": {"cell": {"a": 7.316, "c": 7.204}, "sites": [["Ca", "8f", 0.25, 0.25, 0.25], ["Au", "2a", 0, 0, 0], ["Zn", "4c", 0, 0.5, 0]], "relaxed_in": "r²SCAN", "starting_structure": "a calculated one from the Alexandria database"}, "ground_state": {"method": "r²SCAN", "program": "dft", "energy_above_hull_meV_per_atom": 101, "magnetic_order": "antiferromagnetic"}, "notes_on_the_results": {"notes": ["The parameters are for atoms at rest. Velocities are for the γ ray of 77.3 keV. The splitting has the sign of eQVzz, for the ground level's tabulated quadrupole moment Q of +547 mb (Stone, IAEA, INDC(NDS)-0833, 2021).", "At Au the isomer shift comes out as +6.46 mm/s.", "At Au, a coarser mesh of k-points changes the quadrupole splitting by 0.18 mm/s.", "At Au the calculation gives a contact hyperfine field of size 9.0 T.", "The isomer shift is against a source in Pt, from the density at the nucleus by a straight line that is fitted to the measured shifts of 12 sites. It misses those by nearly a fifth of their range, so the shift isn't given as a value.", "The remaining notes are on the crystal's structure and ground state.", "Only some starts reach its moments, and DFT often gives such a metal moments that the real one lacks, so this one's may not be real."]}, "run_times": {"this_property": ["r²SCAN single point with electric field gradients (14 atoms, 490 k-points, spin-polarised): 3.4 min on 4 vCPUs (Intel Xeon).", "r²SCAN single point with electric field gradients on a coarser k-mesh as a check (14 atoms, 250 k-points, spin-polarised): 3.3 min on 4 vCPUs (Intel Xeon).", "Together these used 27 vCPU-minutes."]}}